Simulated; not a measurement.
{"formula": "HgWO4", "space_group": "C2/c", "property": "band gap", "method": {"name": "HSE06, without phonons or spin–orbit coupling, but for the values that name the coupling", "program": "dft", "known_error": "In our tests on 25 oxides of early transition metals to which it gave 2 to 4 eV, HSE06 missed the measured gap, mostly an edge of absorption, by 0.4 eV on average, and was usually too wide."}, "notes": ["HSE06's band edges were sought on its k-mesh, at points where the ground state's bands lie at or near their edges, and where its own levels pointed to a narrower gap. So a place that symmetry doesn't fix is usually taken from those bands, and is only rough.", "The change that spin–orbit coupling makes to the gap is from HSE06 made self-consistent with it.", "Coordinates of k are in the reciprocal axes of the conventional cell."], "values": {"band_gap_eV": 3.74, "gap_type": "indirect", "valence_top_at": "near k = (1.02, 0, −0.43)", "conduction_bottom_at": "near k = (0.22, 0, −0.38)", "least_direct_gap_eV": 4.08, "least_direct_gap_at": "near k = (0.4, 0, −0.36)", "band_gap_with_spin_orbit_eV": 3.7, "least_direct_gap_with_spin_orbit_eV": 4.02}, "structure": {"cell": {"a": 11.376, "b": 6.074, "c": 5.146, "beta": 112.59}, "sites": [["Hg", "4c", 0.25, 0.25, 0], ["W", "4e", 0, 0.1879, 0.25], ["O", "8f", 0.0962, 0.0918, 0.0301], ["O", "8f", 0.1152, 0.3649, 0.4734]], "relaxed_in": "r²SCAN", "starting_structure": "a measured one from the Crystallography Open Database"}, "ground_state": {"method": "r²SCAN", "program": "dft", "energy_above_hull_meV_per_atom": 0, "band_gap_eV": 2.72, "band_gap_with_spin_orbit_eV": 2.67, "magnetic_order": "none"}, "run_times": {"this_property": ["HSE06 single point with band energies, 2 runs (12 atoms): 9 s (30 k-points, bands at 3 k-points) and 18 s (60 k-points, bands at 8 k-points) on 16 vCPUs (AMD EPYC).", "HSE06+SOC single point with band energies (12 atoms, 30 k-points, bands at 3 k-points): 88 s on 16 vCPUs (AMD EPYC).", "Together these used 31 vCPU-minutes."]}}